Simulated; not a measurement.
{"formula": "Y2Ag15Zn2", "space_group": "R-3m", "property": "electric field gradients and quadrupole couplings", "method": {"name": "r²SCAN", "program": "dft", "known_error": "In our tests on 74 crystals, 83 quadrupole couplings of various elements lay typically 10% from the measured ones, and within 25% four times in five, though small ones can be far off."}, "notes": ["The gradients are for atoms at rest. Vzz is the tensor's principal value of largest size. A coupling is the size of eQVzz/h, for the isotope's tabulated quadrupole moment Q (Stone, IAEA, INDC(NDS)-0833, 2021). A site's number counts its element's sites in the structure's order."], "caution": "Some of these results are doubtful; see the notes after them.", "structure": {"cell": {"a": 9.44, "c": 14.065}, "sites": [["Y", "6c", 0, 0, 0.3451], ["Ag", "9d", 0.5, 0, 0.5], ["Ag", "18f", 0.3033, 0, 0], ["Ag", "18h", 0.1644, 0.8356, 0.4841], ["Zn", "6c", 0, 0, 0.0989]], "relaxed_in": "r²SCAN", "starting_structure": "a guess, made by putting other elements into a known structure and scaling its cell"}, "values": {"sites": {"Y": {"Vzz_1e21_V_per_m2": 1.19, "asymmetry": 0.0}, "Ag1": {"Vzz_1e21_V_per_m2": 5.18, "asymmetry": 0.44}, "Ag2": {"Vzz_1e21_V_per_m2": -6.32, "asymmetry": 0.03}, "Ag3": {"Vzz_1e21_V_per_m2": -6.17, "asymmetry": 0.62}, "Zn": {"Vzz_1e21_V_per_m2": -0.64, "asymmetry": 0.0, "Vzz_axis": "along c (towards a neighbouring Zn)", "isotope": "67Zn", "quadrupole_coupling_size_MHz": 1.89, "highest_NQR_line_MHz": 0.566}}}, "ground_state": {"method": "r²SCAN", "program": "dft", "energy_above_hull_meV_per_atom": 107, "magnetic_order": "none"}, "notes_on_the_results": {"notes": ["At Zn, a coarser mesh of k-points changes the gradient by 24%.", "At Y, Ag1, Ag2 and Ag3, a coarser mesh of k-points may change the gradient by up to a quarter, or by 0.04 × 10²¹ V/m² where it is small."]}, "run_times": {"this_property": ["r²SCAN single point with electric field gradients, 2 runs (19 atoms): 33 s (7×7×7 k-mesh) and 79 s (9×9×9 k-mesh) on 16 vCPUs (Intel Xeon)."]}}